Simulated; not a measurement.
{"formula": "MgO", "crystal": "MgO", "space_group": "Fm-3m", "property": "how much a point defect lowers the lattice thermal conductivity", "of": {"defect": "Ca on Mg's site", "site": "4a (0, 0, 0)", "charge": 0, "unpaired_electrons": 0, "guest's_distance_from_that_site_in_r²SCAN_Å": 0.0, "masses_amu": {"Ca": 40.1, "Mg": 24.3}, "1e20_per_cm3_as_percent_of_the_atoms": 0.092}, "series": ["Defects on Mg's site in MgO, at a charge of 0, as scatterers of heat", "Ca on Mg's site in MgO, at each charge, as a scatterer of heat", "Ca on Mg's site in different crystals, at a charge of 0, as a scatterer of heat"], "method": {"programs": "VASP 6.6.1 for the forces, phono3py 4.13 for three-phonon scattering and the Boltzmann equation, FourPhonon 1.3 for four-phonon scattering, and our own scripts for the sum over the three lowest branches, isotope scattering (by Tamura's formula), relaxations, force constants and T-matrix", "steps": ["The defect's spin and starting structure were taken from a separate search of ours in VASP, among several structures.", "It was relaxed in r²SCAN in supercells of 64 and 216 sites, and from r²SCAN's structure in HSE06 and in PBEsol in 64, each at that method's own lattice constants. Since one k-point can distort a defect in the small supercell, r²SCAN relaxed it there with 4 symmetric ones, and the force that one alone then leaves was taken out of the other two methods' relaxations. Its distances and stretching constants are given for the large supercell in r²SCAN, and for the small one in the other two.", "In each of those, force constants were calculated for the guest and its first neighbours, and for any far-moved or spin-bearing atoms and their neighbours, by moves of ±0.02 Å, with symmetry used for equivalent atoms. In r²SCAN's small supercell that was done for the nearest 19 atoms, out to about the second neighbours, and every method takes the outer ones' part from there. HSE06 and PBEsol take the change from the small supercell to the large one from r²SCAN. Further out, to about 8 Å, the change in the force constants comes from the defect's strain and the pure crystal's third-order constants.", "Each phonon's rate of scattering is the T-matrix's, which holds to all orders for one defect in an endless crystal (after Mingo and others, 2010). It's averaged over the defect's orientations, multiplied by the concentration, and added to the phonon's other rates. A rate that is given for a frequency is a weighted mean over the phonons within about 12% of it, each scaled to it as the fourth power (or within about 20% and as the square, for the pure crystal's). So near a sharp resonance it can be far from the rate at that very frequency. Mass and bonds interfere, so their separate parts don't add up to the whole. A resonance here is a frequency at which one scattering channel's phase shift rises through an odd multiple of π/2, where that channel scatters as strongly as it can. It may be sharp or very broad, and is counted only if the shift goes on by at least 0.1π before it falls back. The shifts are found with the crystal's spectrum smoothed over about 0.2% of its highest frequency, so a resonance that needs a sharper feature of that spectrum, such as a flat band's edge, isn't counted. In 200 tests on coarser grids of frequencies and wavevectors, 96% gave the same result within 3%. In the others the lowest resonance moved by up to 60%, or was found on only one grid.", "The pure crystal was relaxed in each method, at 0 K and with no thermal expansion. HSE06's was relaxed in r²SCAN with the hybrid's change in the forces and stress added, as found in a supercell of 64 atoms.", "Its harmonic force constants come from moving each atom by ±0.02 Å, in r²SCAN in a supercell of 216 atoms. HSE06's and PBEsol's are those, plus the method's own difference from r²SCAN in 64 atoms. Each supercell has one k-point, away from Γ, and a cutoff of 420 eV. The dipoles' long-range part has VASP's Born charges in PBEsol, and the electronic permittivity in r²SCAN from our DFT code. It's multiplied by 1.01 in HSE06 and 0.92 in PBEsol, as fitted to their distant force constants.", "Its third- and fourth-order constants were fitted to the forces in small, randomly shaken supercells, in r²SCAN and in PBEsol. HSE06 has no fit of its own. It takes r²SCAN's, with the third order multiplied by 0.98, the ratio of the two methods' cubic forces in one shaken supercell.", "The conductivity is the lattice's alone, with three-phonon, four-phonon and natural isotope scattering, and is a mean over directions unless one is named. Relaxation times were summed over a mesh of 29,791 wavevectors, except in the three lowest branches, which our own script summed over 6,000 distinct ones that crowd towards Γ. There the three- and four-phonon rates are interpolated, with the three-phonon ones near Γ calculated on meshes two and four times as fine. For longer waves than were calculated, both are taken to fall as the square of the frequency. What the full solution of the Boltzmann equation adds to the relaxation times' result was taken from a mesh of 9,261 wavevectors, and the tunnelling between branches was added."], "known_error": "This method missed our pass mark against measurements at 300 K. For 11 impurities that give few free carriers, r²SCAN's added thermal resistivity is typically off by a factor of 1.6, either way, where the mark was 1.5. The worst three are off by 2.5 to 3, and the conductivity itself typically by 22%. Of 21 pairs of their samples that differ clearly, 15 are in the right order. A twelfth impurity gave no result. No oxide is in that check. The change in the force constants is cut off beyond the nearest atoms, in every method alike. Against r²SCAN's own forces for a frozen sound wave, on ten dopants, that put the bonds' part of the scattering off by about 10% in the middle of the acoustic band, and by a typical factor of 1.5 (2.7 at worst) at the lowest frequencies tested, either way. Against published calculations of 12 defects, r²SCAN's added resistivity is within 40% for nine. For three shallow dopants it's about two to four times smaller than theirs, which we haven't explained."}, "results": {"r²SCAN": {"mean_conductivity_at_300_K_W_per_m_K": {"pure": 50.4, "1e17 per cm³": 50.3, "1e18 per cm³": 50.3, "1e19 per cm³": 49.5, "1e20 per cm³": 44.1, "1e21 per cm³": 28.0}, "defects_per_cm3_that_lower_it_by": {"a tenth": 7.6e+19, "half": "over 1e21"}, "with_1e20_defects_per_cm3": {"fall_at_300_K_percent": 12, "added_thermal_resistivity_at_300_K_m_K_per_kW": 2.8, "conductivity_at_300_K_with_part_of_the_scattering_W_per_m_K": {"the change of mass alone": 46.9, "the change of the bonds alone": 45.2}, "other_conductivities_W_per_m_K": {"at 200 K": {"pure": 81.8, "with_defects": 67.8}, "at 400 K": {"pure": 36.0, "with_defects": 32.7}, "at 600 K": {"pure": 22.3, "with_defects": 21.0}, "with boundaries that limit free paths to 20 nm, at 300 K": {"pure": 19.7, "with_defects": 17.8}, "with boundaries that limit free paths to 100 nm, at 300 K": {"pure": 32.9, "with_defects": 28.7}, "with boundaries that limit free paths to 1000 nm, at 300 K": {"pure": 44.2, "with_defects": 38.3}}, "below_which_half_of_the_heat_is_carried_by_relaxation_times_at_300_K": {"frequency_THz": {"pure": 6.9}, "free_path_nm": {"pure": 33}}, "mean_scattering_rates_of_phonons_at_300_K_per_ns": {"2 THz": {"by_the_defects": 0.13, "by_their_mass_alone": 0.041, "by_their_bonds_alone": 0.11, "in_the_pure_crystal": 55}, "3 THz": {"by_the_defects": 0.57, "by_their_mass_alone": 0.25, "by_their_bonds_alone": 0.55, "in_the_pure_crystal": 140}, "4 THz": {"by_the_defects": 1.8, "by_their_mass_alone": 1.0, "by_their_bonds_alone": 1.8, "in_the_pure_crystal": 300}, "6 THz": {"by_the_defects": 17, "by_their_mass_alone": 14, "by_their_bonds_alone": 9.6, "in_the_pure_crystal": 330}, "8 THz": {"by_the_defects": 71, "by_their_mass_alone": 50, "by_their_bonds_alone": 42, "in_the_pure_crystal": 370}, "12 THz": {"by_the_defects": 130, "by_their_mass_alone": 12, "by_their_bonds_alone": 130, "in_the_pure_crystal": 540}}}, "lowest_resonance": {"frequency_THz": 11}, "the_guest's_neighbours": [{"to": "6 O", "distance_Å": 2.22, "stretching_constant_eV_per_Å2": 5.1}], "Mg's_neighbours_in_the_pure_crystal": [{"to": "6 O", "distance_Å": 2.1, "stretching_constant_eV_per_Å2": 1.4}], "principal_stiffnesses_against_moving_that_atom_alone_eV_per_Å2": {"Ca": [18.3, 18.3, 18.3], "Mg in the pure crystal": [12.3, 12.3, 12.3]}}, "HSE06": {"mean_conductivity_at_300_K_W_per_m_K": {"pure": 51.2, "1e17 per cm³": 51.2, "1e18 per cm³": 51.1, "1e19 per cm³": 50.4, "1e20 per cm³": 45.1, "1e21 per cm³": 29.0}, "defects_per_cm3_that_lower_it_by": {"a tenth": 7.9e+19, "half": "over 1e21"}, "with_1e20_defects_per_cm3": {"fall_at_300_K_percent": 12, "added_thermal_resistivity_at_300_K_m_K_per_kW": 2.7, "conductivity_at_300_K_with_part_of_the_scattering_W_per_m_K": {"the change of mass alone": 47.8, "the change of the bonds alone": 46.3}, "other_conductivities_W_per_m_K": {"at 200 K": {"pure": 83.3, "with_defects": 69.5}, "at 400 K": {"pure": 36.7, "with_defects": 33.4}, "at 600 K": {"pure": 22.6, "with_defects": 21.4}, "with boundaries that limit free paths to 20 nm, at 300 K": {"pure": 19.8, "with_defects": 18.0}, "with boundaries that limit free paths to 100 nm, at 300 K": {"pure": 33.2, "with_defects": 29.0}, "with boundaries that limit free paths to 1000 nm, at 300 K": {"pure": 44.8, "with_defects": 39.0}}, "below_which_half_of_the_heat_is_carried_by_relaxation_times_at_300_K": {"frequency_THz": {"pure": 6.8}, "free_path_nm": {"pure": 34}}, "mean_scattering_rates_of_phonons_at_300_K_per_ns": {"2 THz": {"by_the_defects": 0.1, "by_their_mass_alone": 0.042, "by_their_bonds_alone": 0.083, "in_the_pure_crystal": 53}, "3 THz": {"by_the_defects": 0.46, "by_their_mass_alone": 0.26, "by_their_bonds_alone": 0.43, "in_the_pure_crystal": 130}, "4 THz": {"by_the_defects": 1.6, "by_their_mass_alone": 1.1, "by_their_bonds_alone": 1.5, "in_the_pure_crystal": 290}, "6 THz": {"by_the_defects": 16, "by_their_mass_alone": 15, "by_their_bonds_alone": 8.7, "in_the_pure_crystal": 330}, "8 THz": {"by_the_defects": 69, "by_their_mass_alone": 48, "by_their_bonds_alone": 41, "in_the_pure_crystal": 370}, "12 THz": {"by_the_defects": 130, "by_their_mass_alone": 12, "by_their_bonds_alone": 130, "in_the_pure_crystal": 540}}}, "lowest_resonance": {"frequency_THz": 11}, "the_guest's_neighbours": [{"to": "6 O", "distance_Å": 2.21, "stretching_constant_eV_per_Å2": 5.2}], "Mg's_neighbours_in_the_pure_crystal": [{"to": "6 O", "distance_Å": 2.1, "stretching_constant_eV_per_Å2": 1.3}], "principal_stiffnesses_against_moving_that_atom_alone_eV_per_Å2": {"Ca": [18.3, 18.3, 18.3], "Mg in the pure crystal": [12.3, 12.3, 12.3]}}, "PBEsol": {"mean_conductivity_at_300_K_W_per_m_K": {"pure": 50.5, "1e17 per cm³": 50.5, "1e18 per cm³": 50.5, "1e19 per cm³": 49.7, "1e20 per cm³": 44.5, "1e21 per cm³": 28.4}, "defects_per_cm3_that_lower_it_by": {"a tenth": 7.9e+19, "half": "over 1e21"}, "with_1e20_defects_per_cm3": {"fall_at_300_K_percent": 12, "added_thermal_resistivity_at_300_K_m_K_per_kW": 2.7, "conductivity_at_300_K_with_part_of_the_scattering_W_per_m_K": {"the change of mass alone": 47.0, "the change of the bonds alone": 45.8}, "other_conductivities_W_per_m_K": {"at 200 K": {"pure": 81.1, "with_defects": 67.6}, "at 400 K": {"pure": 36.2, "with_defects": 33.0}, "at 600 K": {"pure": 22.3, "with_defects": 21.0}, "with boundaries that limit free paths to 20 nm, at 300 K": {"pure": 20.0, "with_defects": 18.2}, "with boundaries that limit free paths to 100 nm, at 300 K": {"pure": 33.5, "with_defects": 29.4}, "with boundaries that limit free paths to 1000 nm, at 300 K": {"pure": 44.8, "with_defects": 39.0}}, "below_which_half_of_the_heat_is_carried_by_relaxation_times_at_300_K": {"frequency_THz": {"pure": 6.9}, "free_path_nm": {"pure": 30}}, "mean_scattering_rates_of_phonons_at_300_K_per_ns": {"2 THz": {"by_the_defects": 0.11, "by_their_mass_alone": 0.046, "by_their_bonds_alone": 0.085, "in_the_pure_crystal": 55}, "3 THz": {"by_the_defects": 0.47, "by_their_mass_alone": 0.28, "by_their_bonds_alone": 0.43, "in_the_pure_crystal": 150}, "4 THz": {"by_the_defects": 1.6, "by_their_mass_alone": 1.2, "by_their_bonds_alone": 1.5, "in_the_pure_crystal": 290}, "6 THz": {"by_the_defects": 18, "by_their_mass_alone": 17, "by_their_bonds_alone": 8.3, "in_the_pure_crystal": 310}, "8 THz": {"by_the_defects": 65, "by_their_mass_alone": 42, "by_their_bonds_alone": 40, "in_the_pure_crystal": 350}, "12 THz": {"by_the_defects": 120, "by_their_mass_alone": 12, "by_their_bonds_alone": 120, "in_the_pure_crystal": 550}}}, "lowest_resonance": {"frequency_THz": 11}, "the_guest's_neighbours": [{"to": "6 O", "distance_Å": 2.21, "stretching_constant_eV_per_Å2": 4.8}], "Mg's_neighbours_in_the_pure_crystal": [{"to": "6 O", "distance_Å": 2.1, "stretching_constant_eV_per_Å2": 1.3}], "principal_stiffnesses_against_moving_that_atom_alone_eV_per_Å2": {"Ca": [17.2, 17.2, 17.2], "Mg in the pure crystal": [11.8, 11.8, 11.8]}}}, "agreement": "At 300 K, 1e20 of these defects per cm³ lower the mean conductivity by 12% in r²SCAN, 12% in HSE06 and 12% in PBEsol. So the methods agree closely on the added resistivity, whose largest value is 1.06 times the smallest. Beside that of the Mg that it replaces, the guest's mean stiffness is 49% higher in r²SCAN, 49% higher in HSE06 and 46% higher in PBEsol. In r²SCAN the change of the bonds alone scatters more than that of mass; in HSE06 and PBEsol the changes of mass and of the bonds scatter about equally. The lowest resonance is at 11 THz in r²SCAN, 11 THz in HSE06 and 11 THz in PBEsol.", "structure": {"host": {"cell_in_Å": {"r²SCAN": {"a": 4.193}, "HSE06": {"a": 4.197}, "PBEsol": {"a": 4.208}}, "sites_in_r²SCAN": [["Mg", "4a", 0.0, 0.0, 0.0], ["O", "4b", 0.5, 0.5, 0.5]], "starting_structure": "a measured one from the Crystallography Open Database"}, "the_guest's_place_in_r²SCAN_as_fractions_of_the_cell": [0.0, 0.0, 0.0], "nearby_atoms_in_r²SCAN_in_Å_from_the_guest_with_x_along_a_and_y_in_the_plane_of_a_and_b": [["Ca", 0.0, 0.0, 0.0], ["O", 0.0, 0.0, 2.22], ["O", 0.0, 2.22, 0.0], ["O", -2.22, 0.0, 0.0], ["O", 2.22, 0.0, 0.0], ["O", 0.0, -2.22, 0.0], ["O", 0.0, 0.0, -2.22], ["Mg", 2.12, 2.12, 0.0], ["Mg", -2.12, -2.12, 0.0], ["Mg", -2.12, 0.0, -2.12], ["Mg", 0.0, 2.12, -2.12], ["Mg", 2.12, 0.0, 2.12], ["Mg", 0.0, -2.12, 2.12], ["Mg", 2.12, -2.12, 0.0], ["Mg", 0.0, -2.12, -2.12], ["Mg", 2.12, 0.0, -2.12], ["Mg", -2.12, 2.12, 0.0], ["Mg", -2.12, 0.0, 2.12], ["Mg", 0.0, 2.12, 2.12]]}, "notes": {"on all the methods": ["These values are for this defect alone, spread at random, with no clusters or precipitates. The higher concentrations may be far more than the crystal can dissolve.", "Spin–orbit coupling is left out.", "In r²SCAN, the added resistivity at 1e20 per cm³ changes by 0.75% without the finest mesh of wavevectors, by relaxation times, and by 2% if the second neighbours' own force constants come from the strain alone.", "The pure crystal's own force constants and scattering rates were calculated once beforehand, in 138 core-hours, which the runs below leave out."]}, "run_times": ["r²SCAN relaxation in VASP, 2 runs (64 to 216 atoms): 240 to 972 s each on 32 vCPUs (AMD EPYC, Intel Xeon).", "r²SCAN relaxation in VASP (64 atoms): 30 s on 16 vCPUs (AMD EPYC).", "r²SCAN force constants in VASP (64 atoms): 450 s on 16 vCPUs (AMD EPYC).", "the change in the force constants, and the supercell's stability, 4 runs: 2 to 3 s each on 4 vCPUs (AMD EPYC, Intel Xeon).", "r²SCAN force constants in VASP (216 atoms): 2,281 s on 32 vCPUs (AMD EPYC).", "the T-matrix, and the Boltzmann equation in phono3py, 3 runs: 367 to 457 s each on 16 vCPUs (AMD EPYC, Intel Xeon).", "the scattering's phase shifts, for any resonances, 3 runs: 63 to 100 s each on 16 vCPUs (AMD EPYC).", "HSE06 relaxation in VASP (64 atoms): 176 s on 16 vCPUs (AMD EPYC).", "HSE06 force constants in VASP (64 atoms): 1,119 s on 16 vCPUs (AMD EPYC).", "PBEsol relaxation in VASP (64 atoms): 63 s on 16 vCPUs (AMD EPYC).", "PBEsol force constants in VASP (64 atoms): 128 s on 16 vCPUs (Intel Xeon)."]}